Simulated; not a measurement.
{"formula": "NaLiPbBr4", "space_group": "Imma", "property": "spin–orbit splittings at the band edges", "method": {"name": "r²SCAN with spin–orbit coupling", "program": "dft", "known_error": "In our tests on 11 semiconductors with no atom heavier than tellurium, r²SCAN's split-off energies were typically 5% under the measured ones (in Carrier and Wei, arXiv:cond-mat/0403409), while its gaps are usually too narrow, and its spin splittings have had only one test against measurement (Sakano et al., arXiv:1205.3005)."}, "notes": ["The bands, and so the gap, were made self-consistent with spin–orbit coupling, with no atom moved.", "The crystal has an inversion, which with time reversal keeps every level twofold, so no band's spins are split.", "Coordinates of k are in the reciprocal axes of the conventional cell.", "The remaining notes are on the crystal's structure and ground state.", "Without spin–orbit coupling, the gap in r²SCAN+rVV10 of a halide of Tl or Pb is typically about 10% too narrow.", "With spin–orbit coupling a gap in r²SCAN+rVV10 is usually too narrow, so it needn't be nearer the real one than the gap without."], "values": {"r²SCAN_gap_without_the_coupling_eV": 3.6, "r²SCAN_gap_with_the_coupling_eV": 3.05, "valence_top_at": "zone-boundary point k = (0, 0, 1)", "conduction_bottom_at": "zone-boundary point k = (0.5, 0, 0.5)", "valence_spin_splitting_meV": 0, "valence_spin_splitting_coefficient_α_eV_Å": 0, "conduction_spin_splitting_meV": 0, "conduction_spin_splitting_coefficient_α_eV_Å": 0}, "structure": {"cell": {"a": 8.27, "b": 8.545, "c": 11.876}, "sites": [["Na", "4c", 0.25, 0.25, 0.25], ["Li", "4e", 0, 0.25, 0.6416], ["Pb", "4a", 0, 0, 0], ["Br", "8h", 0, 0.007, 0.2526], ["Br", "8i", 0.2398, 0.25, 0.4991]], "relaxed_in": "r²SCAN+rVV10", "starting_structure": "a calculated one from the Alexandria database"}, "ground_state": {"method": "r²SCAN+rVV10", "program": "dft", "energy_above_hull_meV_per_atom": 33, "magnetic_order": "none"}, "notes_on_the_results": {"notes": ["Without the coupling, neither edge is a threefold level that lies clear of the other bands, so no split-off energy is given."]}, "run_times": {"this_property": ["r²SCAN single point, 2 runs (14 atoms): 9 s (3×3×3 k-mesh) and 16 s (5×5×5 k-mesh) on 4 vCPUs (Intel Xeon).", "r²SCAN single point with band energies (14 atoms, 3×3×3 k-mesh, bands at 55 k-points): 11 s on 16 vCPUs (Intel Xeon).", "r²SCAN single point with band energies (14 atoms, 3×3×3 k-mesh, bands at 32 k-points): 17 s on 4 vCPUs (Intel Xeon).", "r²SCAN+SOC single point with band energies (14 atoms, 3×3×3 k-mesh, with a search for the band edges over many further k-points): 16 s on 16 vCPUs (Intel Xeon).", "Together these used 10 vCPU-minutes."]}}